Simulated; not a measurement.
{"formula": "ZrZn12", "space_group": "I4/mmm", "property": "relaxed structure and formation energy", "method": {"name": "r²SCAN", "program": "dft", "known_error": "On alloys and other crystals with few anions or none in our tests, it missed measured formation enthalpies by 0.05 eV per atom and volumes by 1.5% on average. Its competing phases and elements may have used any of our builds. Put on one zero, their energies agreed within 0.13 meV per atom in nine of ten, but about one magnetic run in fifty ended in another state."}, "notes": ["A learned potential took the relaxation's first steps, and DFT finished it. No distortion of lower symmetry was looked for, except any that an order of spins or orbitals brings, so the crystal may be unstable against one.", "The hull is built from a list of measured and predicted phases of these elements, in the same method. Most of those were relaxed by a learned potential and then loosely by DFT, which in a few left the potential's cell as it was.", "In our tests the cohesive energies of 22 transition metals missed by 0.4 eV per atom on average, and a compound carries its elements' errors in proportion.", "The states at the Fermi level are averaged over about 0.1 eV.", "A label such as Zn1 counts that element's sites, in the structure's order.", "The formation energy is relative to ω-Zr (lower in r²SCAN than its usual form) and hcp Zn.", "Our list of phases has no other structure of this formula, so none was compared."], "structure": {"cell": {"a": 8.578, "c": 5.145}, "sites": [["Zr", "2a", 0, 0, 0], ["Zn", "8f", 0.25, 0.25, 0.25], ["Zn", "8i", 0.352, 0, 0], ["Zn", "8j", 0.2872, 0.5, 0]], "relaxed_in": "r²SCAN", "before_relaxation": {"source": "a calculated one, made by putting other elements into a structure from the Materials Project or the Crystallography Open Database and relaxing it with the learned potential PET-OMat", "space_group": "I4/mmm", "cell": {"a": 8.682, "c": 5.266}, "sites": [["Zr", "2a", 0, 0, 0], ["Zn", "8f", 0.25, 0.25, 0.25], ["Zn", "8i", 0.3506, 0, 0], ["Zn", "8j", 0.2872, 0.5, 0]]}}, "values": {"formation_energy_eV_per_atom": -0.152, "energy_above_hull_meV_per_atom": 0, "cohesive_energy_eV_per_atom": 1.95, "band_gap_eV": 0.0, "states_at_fermi_level_per_eV_per_atom": 0.27, "unenhanced_sommerfeld_coefficient_mJ_per_K2_per_mol_of_atoms": 0.63, "density_g_per_cm3": 7.68, "volume_Å3_per_atom": 14.56, "magnetic_order": "none", "dimensions_of_bonding": 3, "is_polar": false, "nearest_neighbours_Å": {"Zn–Zn": 2.52, "Zr–Zn": 3.02}, "neighbours": {"Zr": "20 Zn (4 at 3.02, 8 at 3.15 and 8 at 3.29 Å)", "Zn1": "10 Zn (4 at 2.52, 2 at 2.57 and 4 at 2.65 Å) and 2 Zr at 3.29 Å [icosahedron]", "Zn2": "13 Zn at 2.54 to 3.14 Å and 1 Zr at 3.02 Å", "Zn3": "10 Zn at 2.52 to 2.84 Å and 2 Zr at 3.15 Å [distorted icosahedron]"}, "lowest_mixture_of_other_formulas": [{"formula": "Zr2Zn17", "space_group": "R-3m", "share_of_atoms": 0.541, "formation_energy_eV_per_atom": -0.188, "structure_is_by_analogy": true}, {"formula": "ZrZn22", "space_group": "Fd-3m", "share_of_atoms": 0.459, "formation_energy_eV_per_atom": -0.078, "structure_is_from": "the Materials Project"}], "energy_above_that_mixture_meV_per_atom": -14}, "notes_on_the_results": {"notes": ["The relaxed crystal is itself among the listed phases, one from Alexandria.", "No lower state came from starting with parallel or opposed spins. The first, coarse run had moments, which died in the relaxation."]}, "run_times": {"relaxation_and_ground_state": ["The learned potential PET-MAD, first guess at the structure, which DFT may not use (13 atoms): 12 s on 4 vCPUs (AMD EPYC).", "r²SCAN single point, 7 runs (13 atoms): from 10 s (192 k-points, light settings) to 22 s (500 k-points) on 4 vCPUs (AMD EPYC), summing to 1.8 min.", "r²SCAN single point, 3 runs (26 atoms, spin-polarised, light settings): from 10 s (80 k-points) to 14 s (96 k-points) on 16 vCPUs (AMD EPYC), summing to 37 s.", "r²SCAN relaxation, 2 runs (13 atoms, 180 k-points, spin-polarised, 4 steps): 10 to 18 s each on 16 vCPUs (AMD EPYC).", "r²SCAN single point with band energies (13 atoms, 256 k-points, bands at 144 k-points): 10 s on 16 vCPUs (AMD EPYC).", "Together these used 28 vCPU-minutes."]}}